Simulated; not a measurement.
{"formula": "Cu3NbSe4", "space_group": "P-43m", "property": "relaxed structure and ground state", "method": {"name": "optB86b-vdW", "program": "VASP 6.6.1", "in_general": "The crystal is relaxed with density functional theory in VASP, a plane-wave PAW code, using optB86b-vdW, a nonlocal van der Waals functional, with spin. DFT starts from a learned potential's guess (PET-MAD or PET-OMat) where that lies near the starting structure, and from the starting structure too where the guess goes far. A few collinear magnetic orders are tried wherever a moment survives, and the relaxation keeps the starting symmetry unless such an order lowers it. All this is at 0 K, for perfectly ordered crystals, without zero-point energy, spin–orbit coupling or a Hubbard U. VASP gives the energies, forces and stresses, and our own optimiser moves the atoms and the cell, with the stress corrected for the finite cutoff."}, "structure": {"cell": {"a": 5.629}, "sites": [["Cu", "3c", 0, 0.5, 0.5], ["Nb", "1b", 0.5, 0.5, 0.5], ["Se", "4e", 0.2469, 0.2469, 0.2469]], "relaxed_in": "optB86b-vdW", "starting_structure": "a calculated one from the Materials Project", "before_relaxation": {"space_group": "P-43m", "cell": {"a": 5.665}, "sites": [["Cu", "3c", 0, 0.5, 0.5], ["Nb", "1b", 0.5, 0.5, 0.5], ["Se", "4e", 0.2499, 0.2499, 0.2499]]}}, "values": {"volume_Å3_per_atom": 22.29, "density_g_per_cm3": 5.58, "formation_energy_eV_per_atom": -0.476, "band_gap_eV": 1.33, "least_direct_gap_eV": 1.76, "magnetic_order": "none"}, "notes_on_the_results": {"notes": ["Relaxed Cu₃NbSe₄: space group P-43m, 8 atoms in the primitive cell, 22.29 Å³ per atom, 5.58 g/cm³", "Neighbours: Cu has 4 Se at 2.45 Å and 2 Nb at 2.81 Å [CuSe₄ tetrahedron]. Nb has 4 Se at 2.47 Å and 6 Cu at 2.81 Å [NbSe₄ tetrahedron]. Se has 3 Cu at 2.45 Å and 1 Nb at 2.47 Å. The shortest Cu–Cu distance is 3.98 Å.", "Formation energy: −0.476 eV per atom, from fcc Cu (space group Fm-3m), bcc Nb (space group Im-3m) and trigonal Se (space group P3_121).", "Magnetism: no moments survive from a start with parallel spins.", "Band gap (optB86b-vdW): 1.33 eV, indirect, from R to X. The least direct gap is 1.76 eV, at X."]}, "run_times": {"this_calculation": ["VASP, optB86b-vdW single point, 2 runs (8 atoms): 32 s (32 k-points, spin-polarised, light settings) and 34 s (108 k-points) on 16 vCPUs (AMD EPYC).", "The learned potential PET-OMat, finite-difference Hessian to precondition DFT's relaxation (8 atoms): 10 s on 4 vCPUs (AMD EPYC).", "VASP, optB86b-vdW relaxation (8 atoms, 32 k-points, 3 steps): 48 s on 16 vCPUs (Intel Xeon).", "VASP, optB86b-vdW single point with band energies (8 atoms, 54 k-points, bands at 66 k-points): 57 s on 16 vCPUs (Intel Xeon).", "Together these used 46 vCPU-minutes."]}}